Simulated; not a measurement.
{"material": "amorphous Y₀.₇B₀.₃O₁.₅ on 4H-SiC", "family": "amorphous insulators on GaN and silicon carbide", "design": {"channel": "4H-SiC", "host": "Y", "guest": "B", "share": 0.3, "nitrogen": 0}, "what": "one cell of amorphous Y₀.₇B₀.₃O₁.₅", "formula": "Y28B12O60", "method": "Quenched from the melt with the learned potential PET-MAD, which also gave the vibrations, and relaxed with its cell in r²SCAN (our DFT code). The gap with vibrations is from one snapshot, so its difference from the gap at rest is noisy. A gap is at Γ. It passes over one filled level for every 20 anions, and up to as many empty ones that are spread over fewer than ten atoms. The optical permittivity is from r²SCAN in VASP.", "check_against_measurements": {"summary": "Barriers for holes were compared with 18 photoemission values from three groups, mostly of simple oxides on GaN. A change of insulator within one group's values was 0.63 eV off, against 1.03 eV for predicting no change, but among the metal oxides alone it was hardly better than predicting no change. Barriers for electrons failed the same check (1.6 eV off, no better than no change), and oxynitrides, the interface's own dipole and the other properties are unchecked.", "properties": {"barrier for holes": {"bar": "missed, with an error in a change of 0.63 eV, where 0.5 was allowed and predicting no change gives 1.03", "least_change_taken_as_resolved": "0.65 eV"}}, "failed": {"barrier for electrons": "an error in a change of 1.63 eV, against a bar of 0.50 and 1.60 for predicting no change"}}, "known_limit": "Against 12 measured cases on GaN and SiC, ten of this method's conduction edges were within about 0.8 eV, as often high as low. MgO's was about 3 eV too low, and that of an oxide of Al and Ti 1.5 eV too high. So a change in the barrier for electrons between insulators was no better than predicting none.", "caveats": ["By our own rule, a cell is partly crystallised if its cations' strongest Bragg peak is over half a perfect crystal's. Glassy ones have 0.15 to 0.4 of it, and some lie between.", "The hybrid's gaps of these glasses can miss those of real films by about 2 eV either way. Silica's is 9.9 eV against a measured 8.9 (Afanas'ev and Stesmans, 2000), and MgO's barriers on GaN are 2.3 eV for holes and 0.1 for electrons, against a measured 1.2 and 2.8 (Supardan and colleagues, 2019)."], "quench_ps": 13.8, "partly_crystallised": false, "density_g_cm3": 4.405, "optical_permittivity_zz": 3.332, "gap_ev": {"r2scan": 4.312, "hse06": 5.353, "dielectric_dependent_pbe0": 6.547, "dielectric_dependent_pbe0_with_vibrations": 6.006}, "cations": {"B": {"anions_around": 3.083, "median_bond_angstrom": 1.38}, "Y": {"anions_around": 6.714, "median_bond_angstrom": 2.321}}, "largest_force_left_ev_angstrom": 0.06, "structure_from_learned_potential": {"lattice_angstrom": [[11.176, 0.0, 0.0], [0.0, 11.176, 0.0], [0.0, 0.0, 11.176]], "sites_fractional": [["B", 0.8788, 0.0455, 0.1336], ["O", 0.3853, 0.517, 0.7594], ["O", 0.0563, 0.6289, 0.2131], ["Y", 0.7083, 0.3633, 0.7427], ["B", 0.4776, 0.9815, 0.2058], ["Y", 0.6389, 0.5962, 0.5037], ["Y", 0.9002, 0.1584, 0.6944], ["Y", 0.8772, 0.8695, 0.5524], ["O", 0.4175, 0.8332, 0.8416], ["O", 0.0474, 0.5235, 0.4618], ["O", 0.3813, 0.2936, 0.4638], ["Y", 0.0917, 0.3129, 0.889], ["O", 0.5444, 0.4493, 0.6372], ["Y", 0.3311, 0.7777, 0.6578], ["O", 0.7742, 0.2675, 0.5863], ["Y", 0.9104, 0.639, 0.3486], ["Y", 0.1653, 0.4864, 0.1451], ["O", 0.2322, 0.5031, 0.3626], ["B", 0.7805, 0.4284, 0.2914], ["Y", 0.0665, 0.7428, 0.8459], ["O", 0.5107, 0.9512, 0.0913], ["O", 0.1242, 0.8339, 0.0174], ["Y", 0.3295, 0.1839, 0.086], ["O", 0.5041, 0.5763, 0.3694], ["Y", 0.6037, 0.7794, 0.8267], ["B", 0.2062, 0.5418, 0.8856], ["O", 0.2604, 0.3192, 0.2274], ["O", 0.3034, 0.1914, 0.7617], ["Y", 0.345, 0.6875, 0.3447], ["B", 0.7033, 0.0467, 0.7587], ["B", 0.4835, 0.5431, 0.6921], ["O", 0.007, 0.4084, 0.0418], ["Y", 0.669, 0.0653, 0.0034], ["O", 0.7277, 0.1577, 0.8099], ["B", 0.0646, 0.1029, 0.4716], ["B", 0.8534, 0.8274, 0.9197], ["O", 0.2854, 0.0132, 0.9711], ["Y", 0.3462, 0.3426, 0.6622], ["O", 0.5691, 0.298, 0.3604], ["O", 0.7911, 0.5382, 0.6682], ["Y", 0.0761, 0.8231, 0.2178], ["O", 0.1617, 0.3545, 0.6051], ["O", 0.1619, 0.8573, 0.7237], ["O", 0.9814, 0.9904, 0.1647], ["O", 0.9356, 0.9029, 0.8732], ["Y", 0.4404, 0.5121, 0.9698], ["Y", 0.3203, 0.8278, 0.0264], ["O", 0.1915, 0.0934, 0.4677], ["O", 0.7703, 0.4915, 0.3945], ["O", 0.6098, 0.9848, 0.8097], ["O", 0.5645, 0.3719, 0.8862], ["O", 0.3564, 0.5644, 0.1497], ["Y", 0.3925, 0.9992, 0.4417], ["O", 0.4984, 0.1726, 0.9603], ["O", 0.5315, 0.139, 0.4908], ["Y", 0.4179, 0.0407, 0.8273], ["B", 0.8292, 0.6557, 0.6858], ["O", 0.7855, 0.9975, 0.4349], ["O", 0.2247, 0.6419, 0.5207], ["O", 0.8831, 0.7042, 0.9243], ["O", 0.587, 0.6427, 0.9674], ["O", 0.1455, 0.1998, 0.0319], ["O", 0.8212, 0.7487, 0.2036], ["O", 0.5283, 0.9247, 0.3033], ["O", 0.7784, 0.002, 0.6772], ["O", 0.918, 0.3438, 0.7768], ["Y", 0.7594, 0.6465, 0.0623], ["O", 0.9917, 0.8068, 0.3993], ["B", 0.1664, 0.5595, 0.4539], ["B", 0.4944, 0.2432, 0.4396], ["O", 0.7425, 0.8568, 0.9645], ["Y", 0.736, 0.1828, 0.4213], ["O", 0.3945, 0.0692, 0.2356], ["Y", 0.179, 0.302, 0.4091], ["O", 0.3963, 0.813, 0.4789], ["O", 0.2482, 0.6511, 0.9183], ["O", 0.0108, 0.1926, 0.413], ["Y", 0.0011, 0.4781, 0.6512], ["O", 0.474, 0.3472, 0.082], ["O", 0.3619, 0.9797, 0.6417], ["Y", 0.181, 0.0461, 0.6754], ["O", 0.817, 0.3108, 0.2887], ["O", 0.6749, 0.2642, 0.0378], ["O", 0.7525, 0.7483, 0.6963], ["O", 0.767, 0.0358, 0.1841], ["Y", 0.719, 0.879, 0.3045], ["O", 0.0094, 0.0389, 0.5636], ["O", 0.0575, 0.129, 0.8063], ["B", 0.5573, 0.2905, 0.9896], ["O", 0.1124, 0.532, 0.8068], ["O", 0.8824, 0.1193, 0.0321], ["Y", 0.853, 0.3091, 0.0961], ["O", 0.7552, 0.7411, 0.4479], ["O", 0.245, 0.4396, 0.945], ["O", 0.272, 0.8225, 0.2235], ["Y", 0.4344, 0.419, 0.2696], ["O", 0.5169, 0.6591, 0.6696], ["O", 0.7748, 0.4856, 0.1805], ["Y", 0.0739, 0.0252, 0.9778], ["O", 0.9503, 0.6783, 0.6724]]}, "structure_after_r2scan": {"lattice_angstrom": [[10.899, 0.052, -0.04], [0.052, 11.436, -0.329], [-0.04, -0.329, 10.834]], "sites_fractional": [["B", 0.8698, 0.0614, 0.151], ["O", 0.385, 0.5264, 0.761], ["O", 0.1079, 0.625, 0.2411], ["Y", 0.7056, 0.3636, 0.7405], ["B", 0.4831, 0.9838, 0.1824], ["Y", 0.6362, 0.6166, 0.4987], ["Y", 0.8961, 0.1597, 0.659], ["Y", 0.8685, 0.8635, 0.5421], ["O", 0.4232, 0.8302, 0.8458], ["O", 0.068, 0.4973, 0.46], ["O", 0.3793, 0.2784, 0.4896], ["Y", 0.1043, 0.3032, 0.847], ["O", 0.5488, 0.4563, 0.6326], ["Y", 0.3384, 0.7763, 0.6511], ["O", 0.7422, 0.255, 0.58], ["Y", 0.9296, 0.6305, 0.353], ["Y", 0.1601, 0.468, 0.1345], ["O", 0.2756, 0.4874, 0.4072], ["B", 0.7958, 0.4277, 0.3298], ["Y", 0.0584, 0.7539, 0.8381], ["O", 0.5049, 0.9567, 0.059], ["O", 0.1128, 0.8482, 0.0169], ["Y", 0.3213, 0.1905, 0.085], ["O", 0.5107, 0.5769, 0.356], ["Y", 0.6141, 0.7735, 0.8472], ["B", 0.1955, 0.5547, 0.8843], ["O", 0.2501, 0.3187, 0.2374], ["O", 0.2972, 0.1863, 0.7789], ["Y", 0.3285, 0.6766, 0.3297], ["B", 0.7093, 0.0435, 0.7546], ["B", 0.484, 0.5479, 0.69], ["O", 0.9632, 0.4572, 0.0396], ["Y", 0.6748, 0.0797, 0.998], ["O", 0.7324, 0.1538, 0.8085], ["B", 0.0659, 0.0979, 0.4744], ["B", 0.8455, 0.8451, 0.9359], ["O", 0.2703, 0.0238, 0.97], ["Y", 0.3696, 0.3361, 0.6927], ["O", 0.5507, 0.2759, 0.3521], ["O", 0.7916, 0.5462, 0.7121], ["Y", 0.0696, 0.8205, 0.2164], ["O", 0.1687, 0.3548, 0.6439], ["O", 0.167, 0.8616, 0.7316], ["O", 0.9627, 0.9912, 0.1824], ["O", 0.9239, 0.9153, 0.8789], ["Y", 0.4399, 0.5191, 0.973], ["Y", 0.3118, 0.8421, 0.0237], ["O", 0.1918, 0.09, 0.4542], ["O", 0.7986, 0.4887, 0.4424], ["O", 0.6216, 0.9781, 0.8111], ["O", 0.5288, 0.3552, 0.8614], ["O", 0.3465, 0.5519, 0.1539], ["Y", 0.391, 0.9747, 0.4176], ["O", 0.5002, 0.1727, 0.9642], ["O", 0.5229, 0.1175, 0.4754], ["Y", 0.422, 0.0306, 0.8312], ["B", 0.8226, 0.6601, 0.6906], ["O", 0.7862, 0.9833, 0.4158], ["O", 0.2123, 0.6533, 0.5281], ["O", 0.8619, 0.724, 0.9113], ["O", 0.6125, 0.6233, 0.9706], ["O", 0.1277, 0.2315, 0.0279], ["O", 0.8739, 0.7292, 0.181], ["O", 0.542, 0.9232, 0.2722], ["O", 0.7795, 0.0019, 0.6621], ["O", 0.9192, 0.3386, 0.7572], ["Y", 0.8088, 0.6003, 0.0499], ["O", 0.9994, 0.8016, 0.4007], ["B", 0.185, 0.5498, 0.4699], ["B", 0.4827, 0.2233, 0.4392], ["O", 0.7446, 0.8816, 0.0024], ["Y", 0.7173, 0.1608, 0.401], ["O", 0.3969, 0.0676, 0.2222], ["Y", 0.1822, 0.3044, 0.4336], ["O", 0.4105, 0.7974, 0.4664], ["O", 0.2455, 0.658, 0.9275], ["O", 0.0036, 0.2002, 0.4589], ["Y", 0.9894, 0.4818, 0.6477], ["O", 0.4655, 0.353, 0.0749], ["O", 0.3672, 0.9715, 0.636], ["Y", 0.1835, 0.0374, 0.6723], ["O", 0.8131, 0.3096, 0.3054], ["O", 0.6766, 0.2946, 0.0161], ["O", 0.7388, 0.7482, 0.6796], ["O", 0.7517, 0.0661, 0.1968], ["Y", 0.7406, 0.8693, 0.2637], ["O", 0.015, 0.0189, 0.551], ["O", 0.0456, 0.1235, 0.7964], ["B", 0.5455, 0.2945, 0.9778], ["O", 0.0949, 0.5534, 0.8081], ["O", 0.883, 0.1303, 0.0497], ["Y", 0.8511, 0.3192, 0.1041], ["O", 0.7565, 0.7382, 0.4142], ["O", 0.2346, 0.4494, 0.9321], ["O", 0.2761, 0.8337, 0.2292], ["Y", 0.4347, 0.4165, 0.2799], ["O", 0.5154, 0.6613, 0.6709], ["O", 0.7939, 0.4931, 0.2242], ["Y", 0.0613, 0.0387, 0.9777], ["O", 0.9421, 0.6813, 0.6538]]}, "run_times": ["r²SCAN and HSE06 on the channel's crystal in our DFT code (8 atoms): 8 s on 16 vCPUs (Intel Xeon).", "melt, quench and vibrations of the glass with PET-MAD, 6 runs (100 atoms): 1,463 to 1,581 s each on 4 vCPUs (AMD EPYC).", "r²SCAN relaxation of the glass in our DFT code, 6 runs (100 atoms): 143 to 268 s each on 16 vCPUs (AMD EPYC).", "levels of the glass in our DFT code, once with HSE06 and twice with dielectric-dependent PBE0, 6 runs (100 atoms): 179 to 656 s each on 16 vCPUs (AMD EPYC, Intel Xeon).", "melt and quench of the insulator on the channel with PET-MAD, 10 runs (280 atoms): 1,084 to 1,749 s each on 16 vCPUs (AMD EPYC, Intel Xeon).", "r²SCAN relaxation of the stack in our DFT code, 10 runs (376 atoms): 214 to 684 s each on 16 vCPUs (AMD EPYC, Intel Xeon)."]}